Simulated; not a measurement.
{"series": "Ions by the loss of H from VHX3, in the gas", "what_changes": "the ligand X", "about": "These values are gathered from the members' own records, and the series may have further members that aren't given here. A pair of members is compared in the methods that have both. The methods disagree on it if two put it in opposite orders, each by more than any stated margin, and it's otherwise too close to tell if one is within that margin. Signs are counted likewise. A percentage is null where the mean size is within the margin. Agreement between methods doesn't show that they're right.", "quantities": [{"quantity": "the threshold at 0 K of dissociative attachment, with the electron on what is lost, in eV", "methods_and_checks": ["A threshold is the least energy that an electron has to bring for the parts at rest, with no barrier or resonance calculated, and a negative one means that the step gives out energy. Single points in PySCF, in a triple-zeta basis with diffuse functions (quadruple zeta for CCSD(T)), on ωB97X-D3(BJ) structures, with a shared spin–orbit shift and, unless the value is vertical, zero-point energy. A member may never have been made. Each ion has the lowest form that any start reached. Other isomers weren't searched for, and may lie lower. Thresholds of attachment aren't checked against measurements."], "members": [{"member": "e⁻ + VHEt3 → VEt3 + H⁻ (X = Et)", "note": "VEt3 has 2 further V–H contacts at a bonding distance (2.01, 2.02 Å).", "ωB97M-V": 1.35, "PBE0-D3(BJ)": 1.47, "r²SCAN-D4": 1.6, "B2GP-PLYP-D3(BJ)": 1.75, "CCSD(T)": 1.54}, {"member": "e⁻ + VH(vinyl)3 → V(vinyl)3 + H⁻ (X = vinyl, vinyl)", "note": "VH(vinyl)3 has 2 further V–C contacts at a bonding distance (2.23, 2.31 Å) and 2 further V–H contacts at a bonding distance (1.90, 2.03 Å). V(vinyl)3 has 2 further V–C contacts at a bonding distance (2.29, 2.31 Å) and 2 further V–H contacts at a bonding distance (2.00, 2.02 Å).", "ωB97M-V": 1.09, "PBE0-D3(BJ)": 1.27, "r²SCAN-D4": 1.42, "B2GP-PLYP-D3(BJ)": 1.57, "CCSD(T)": 1.39}, {"member": "e⁻ + VH(NHMe)3 → V(NHMe)3 + H⁻ (X = NHMe, methylamido)", "ωB97M-V": 1.61, "PBE0-D3(BJ)": 1.74, "r²SCAN-D4": 1.89, "B2GP-PLYP-D3(BJ)": 2.07, "CCSD(T)": 1.86}, {"member": "e⁻ + VH(OEt)3 → V(OEt)3 + H⁻ (X = OEt, ethoxo)", "ωB97M-V": 1.37, "PBE0-D3(BJ)": 1.49, "r²SCAN-D4": 1.72, "B2GP-PLYP-D3(BJ)": 1.78}], "agreement": {"margin": 0.05, "all methods": {"on_each_member's_sign": {"agree": 4, "disagree": 0}, "on_each_pair's_order": {"agree": 5, "disagree": 0, "too_close_to_tell": 1}}, "PBE0-D3(BJ) against ωB97M-V": {"on_each_member's_sign": {"agree": 4, "disagree": 0}, "on_each_pair's_order": {"agree": 5, "disagree": 0, "too_close_to_tell": 1}, "mean_difference": 0.137, "mean_absolute_difference_as_percent_of_the_mean_size": 10.1, "mean_absolute_difference_in_changes_between_members_as_percent_of_their_mean_size": 12.0}, "r²SCAN-D4 against ωB97M-V": {"on_each_member's_sign": {"agree": 4, "disagree": 0}, "on_each_pair's_order": {"agree": 5, "disagree": 0, "too_close_to_tell": 1}, "mean_difference": 0.302, "mean_absolute_difference_as_percent_of_the_mean_size": 22.3, "mean_absolute_difference_in_changes_between_members_as_percent_of_their_mean_size": 22.2}, "B2GP-PLYP-D3(BJ) against ωB97M-V": {"on_each_member's_sign": {"agree": 4, "disagree": 0}, "on_each_pair's_order": {"agree": 5, "disagree": 0, "too_close_to_tell": 1}, "mean_difference": 0.437, "mean_absolute_difference_as_percent_of_the_mean_size": 32.3, "mean_absolute_difference_in_changes_between_members_as_percent_of_their_mean_size": 18.4}, "CCSD(T) against ωB97M-V": {"on_each_member's_sign": {"agree": 3, "disagree": 0}, "on_each_pair's_order": {"agree": 3, "disagree": 0}, "mean_difference": 0.247, "mean_absolute_difference_as_percent_of_the_mean_size": 18.3, "mean_absolute_difference_in_changes_between_members_as_percent_of_their_mean_size": 21.2}}}, {"quantity": "the threshold at 0 K of dissociative ionisation, in eV", "methods_and_checks": ["A threshold is the least energy that an electron has to bring for the parts at rest, with no barrier or resonance calculated, and a negative one means that the step gives out energy. Single points in PySCF, in a triple-zeta basis with diffuse functions (quadruple zeta for CCSD(T)), on ωB97X-D3(BJ) structures, with a shared spin–orbit shift and, unless the value is vertical, zero-point energy. A member may never have been made. Each ion has the lowest form that any start reached. Other isomers weren't searched for, and may lie lower. The check that follows covers only the members that are marked as within it. On 16 measured thresholds of dissociative ionisation (of halomethanes, three hydrides and three carbonyls), ωB97M-V is off by a mean of 0.25 eV (2.1%), which passes the limit of 3% that was set beforehand, as do its trends."], "members": [{"member": "e⁻ + VHEt3 → VEt3⁺ (rearranged) + H + 2 e⁻ (X = Et)", "note": "VEt3⁺ has 1 new V–C contact at a bonding distance (2.33 Å) and 1 new V–H contact at a bonding distance (1.92 Å). So this value isn't comparable with an intact ion's. In the reference determinant of B2GP-PLYP-D3(BJ), VEt3⁺ is a mixture of spins (⟨S²⟩ is 0.96, against 0.75 for a pure doublet), which makes B2GP-PLYP-D3(BJ) less sure.", "ωB97M-V": 8.46, "PBE0-D3(BJ)": 8.28, "r²SCAN-D4": 8.33, "B2GP-PLYP-D3(BJ)": 8.37, "CCSD(T)": 8.4}, {"member": "e⁻ + VH(vinyl)3 → V(vinyl)3⁺ (rearranged) + H + 2 e⁻ (X = vinyl, vinyl)", "note": "VH(vinyl)3 has 2 further V–C contacts at a bonding distance (2.23, 2.31 Å) and 2 further V–H contacts at a bonding distance (1.90, 2.03 Å). V(vinyl)3⁺ has 1 new V–C contact at a bonding distance (2.23 Å) and 1 new V–H contact at a bonding distance (1.95 Å). So this value isn't comparable with an intact ion's.", "ωB97M-V": 8.48, "PBE0-D3(BJ)": 8.34, "r²SCAN-D4": 8.39, "B2GP-PLYP-D3(BJ)": 8.25, "CCSD(T)": 8.44}, {"member": "e⁻ + VH(NHMe)3 → V(NHMe)3⁺ + H + 2 e⁻ (X = NHMe, methylamido)", "ωB97M-V": 8.71, "PBE0-D3(BJ)": 8.5, "r²SCAN-D4": 8.42, "B2GP-PLYP-D3(BJ)": 8.44, "CCSD(T)": 8.61}, {"member": "e⁻ + VH(OEt)3 → V(OEt)3⁺ + H + 2 e⁻ (X = OEt, ethoxo)", "ωB97M-V": 8.71, "PBE0-D3(BJ)": 8.47, "r²SCAN-D4": 8.37, "B2GP-PLYP-D3(BJ)": 8.31}], "agreement": {"margin": 0.05, "all methods": {"on_each_member's_sign": {"agree": 4, "disagree": 0}, "on_each_pair's_order": {"agree": 1, "disagree": 2, "too_close_to_tell": 3}}, "PBE0-D3(BJ) against ωB97M-V": {"on_each_member's_sign": {"agree": 4, "disagree": 0}, "on_each_pair's_order": {"agree": 4, "disagree": 0, "too_close_to_tell": 2}, "mean_difference": -0.193, "mean_absolute_difference_as_percent_of_the_mean_size": 2.2, "mean_absolute_difference_in_changes_between_members_as_percent_of_their_mean_size": 33.7}, "r²SCAN-D4 against ωB97M-V": {"on_each_member's_sign": {"agree": 4, "disagree": 0}, "on_each_pair's_order": {"agree": 1, "disagree": 0, "too_close_to_tell": 5}, "mean_difference": -0.213, "mean_absolute_difference_as_percent_of_the_mean_size": 2.5, "mean_absolute_difference_in_changes_between_members_as_percent_of_their_mean_size": 92.9}, "B2GP-PLYP-D3(BJ) against ωB97M-V": {"on_each_member's_sign": {"agree": 4, "disagree": 0}, "on_each_pair's_order": {"agree": 3, "disagree": 1, "too_close_to_tell": 2}, "mean_difference": -0.248, "mean_absolute_difference_as_percent_of_the_mean_size": 2.9, "mean_absolute_difference_in_changes_between_members_as_percent_of_their_mean_size": 99.0}, "CCSD(T) against ωB97M-V": {"on_each_member's_sign": {"agree": 3, "disagree": 0}, "on_each_pair's_order": {"agree": 2, "disagree": 0, "too_close_to_tell": 1}, "mean_difference": -0.0667, "mean_absolute_difference_as_percent_of_the_mean_size": 0.8, "mean_absolute_difference_in_changes_between_members_as_percent_of_their_mean_size": 24.0}}}, {"quantity": "the threshold at 0 K of dissociative attachment, with the electron on what remains, in eV", "methods_and_checks": ["A threshold is the least energy that an electron has to bring for the parts at rest, with no barrier or resonance calculated, and a negative one means that the step gives out energy. Single points in PySCF, in a triple-zeta basis with diffuse functions (quadruple zeta for CCSD(T)), on ωB97X-D3(BJ) structures, with a shared spin–orbit shift and, unless the value is vertical, zero-point energy. A member may never have been made. Each ion has the lowest form that any start reached. Other isomers weren't searched for, and may lie lower. Thresholds of attachment aren't checked against measurements."], "members": [{"member": "e⁻ + VHEt3 → VEt3⁻ (rearranged) + H (X = Et)", "note": "VEt3⁻ has 2 stretched or broken V–H bonds (3.26, 3.27 Å). So this value isn't comparable with an intact ion's.", "ωB97M-V": 1.25, "PBE0-D3(BJ)": 1.25, "r²SCAN-D4": 1.59, "B2GP-PLYP-D3(BJ)": 1.48, "CCSD(T)": 1.49}, {"member": "e⁻ + VH(vinyl)3 → V(vinyl)3⁻ (rearranged) + H (X = vinyl, vinyl)", "note": "VH(vinyl)3 has 2 further V–C contacts at a bonding distance (2.23, 2.31 Å) and 2 further V–H contacts at a bonding distance (1.90, 2.03 Å). V(vinyl)3⁻ has 2 stretched or broken V–H bonds (3.18 Å). So this value isn't comparable with an intact ion's. ωB97M-V is 0.40 eV from CCSD(T) for this value, so the main value is unsure. CCSD(T) is unsure, since its triples move it by 0.74 eV for this value.", "ωB97M-V": 0.64, "PBE0-D3(BJ)": 0.67, "r²SCAN-D4": 1.05, "B2GP-PLYP-D3(BJ)": 0.95, "CCSD(T)": 1.03}, {"member": "e⁻ + VH(NHMe)3 → V(NHMe)3⁻ + H (X = NHMe, methylamido)", "note": "CCSD(T) is unsure, since its triples move it by 0.67 eV for this value.", "ωB97M-V": 1.89, "PBE0-D3(BJ)": 1.91, "r²SCAN-D4": 2.31, "B2GP-PLYP-D3(BJ)": 2.21, "CCSD(T)": 2.23}, {"member": "e⁻ + VH(OEt)3 → V(OEt)3⁻ + H (X = OEt, ethoxo)", "ωB97M-V": 1.26, "PBE0-D3(BJ)": 1.27, "r²SCAN-D4": 1.76, "B2GP-PLYP-D3(BJ)": 1.55}], "agreement": {"margin": 0.05, "all methods": {"on_each_member's_sign": {"agree": 4, "disagree": 0}, "on_each_pair's_order": {"agree": 5, "disagree": 0, "too_close_to_tell": 1}}, "PBE0-D3(BJ) against ωB97M-V": {"on_each_member's_sign": {"agree": 4, "disagree": 0}, "on_each_pair's_order": {"agree": 5, "disagree": 0, "too_close_to_tell": 1}, "mean_difference": 0.015, "mean_absolute_difference_as_percent_of_the_mean_size": 1.2, "mean_absolute_difference_in_changes_between_members_as_percent_of_their_mean_size": 2.7}, "r²SCAN-D4 against ωB97M-V": {"on_each_member's_sign": {"agree": 4, "disagree": 0}, "on_each_pair's_order": {"agree": 5, "disagree": 0, "too_close_to_tell": 1}, "mean_difference": 0.418, "mean_absolute_difference_as_percent_of_the_mean_size": 33.1, "mean_absolute_difference_in_changes_between_members_as_percent_of_their_mean_size": 13.0}, "B2GP-PLYP-D3(BJ) against ωB97M-V": {"on_each_member's_sign": {"agree": 4, "disagree": 0}, "on_each_pair's_order": {"agree": 5, "disagree": 0, "too_close_to_tell": 1}, "mean_difference": 0.287, "mean_absolute_difference_as_percent_of_the_mean_size": 22.8, "mean_absolute_difference_in_changes_between_members_as_percent_of_their_mean_size": 7.7}, "CCSD(T) against ωB97M-V": {"on_each_member's_sign": {"agree": 3, "disagree": 0}, "on_each_pair's_order": {"agree": 3, "disagree": 0}, "mean_difference": 0.323, "mean_absolute_difference_as_percent_of_the_mean_size": 25.7, "mean_absolute_difference_in_changes_between_members_as_percent_of_their_mean_size": 12.0}}}]}